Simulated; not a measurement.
{"formula": "MgCoP2O7", "space_group": "P-1", "property": "effective masses", "method": {"name": "r²SCAN+U without spin–orbit coupling or phonons, as the bare bands' conductivity masses, averaged over each edge's carriers at 300 K", "program": "The DFT code and BoltzTraP2 26.3.1"}, "notes": ["A carrier's mass is the harmonic mean over directions.", "The distance to the next band is the least at one k-point, among the states within 0.1 eV of the edge.", "The moments are held in their order, which a real crystal may have lost at 300 K. Another order, even of nearly the same energy, can halve or double a heavy mass.", "Values are capped at 50 mₑ. A heavier mass is only rough, and the interpolation's noise can make it far too light.", "These masses can depend strongly on the U, and with the same U two codes differed by a quarter in one of our tests. Real carriers in such a crystal may hop as small polarons, which are left out.", "The remaining notes are on the crystal's structure and ground state.", "In our tests on oxides, the gap in r²SCAN with a U missed measured ones by 0.5 eV on average, and was about as often too wide as too narrow.", "r²SCAN+U can choose the wrong magnetic order, or give one to a crystal that really has none."], "caution": "Some of these results are doubtful; see the notes after them.", "values": {"electron_mass_mₑ": "over 50", "electron_masses_by_direction_mₑ": {"along [10−1]": "over 50", "at 21° from the normal to the ac plane": "over 50", "at 12° from [111]": "over 50"}, "electron_density_of_states_mass_mₑ": 25, "effective_density_of_conduction_states_at_300_K_per_cm3": 3.2e+21, "distance_to_the_next_conduction_band_of_its_spin_eV": 0.01, "hole_mass_mₑ": 16, "hole_masses_by_direction_mₑ": {"at 6° from the normal to the ac plane": 6.8, "along [101]": 32, "at 16° from [10−1]": "over 50"}, "hole_density_of_states_mass_mₑ": 16, "effective_density_of_valence_states_at_300_K_per_cm3": 1.7e+21, "distance_to_the_next_valence_band_of_its_spin_eV": 0.0}, "structure": {"cell": {"a": 5.444, "b": 6.373, "c": 7.322, "alpha": 82.21, "beta": 86.87, "gamma": 71.97}, "sites": [["Mg", "2i", 0.1681, 0.3426, 0.3503], ["Co", "2i", 0.2476, 0.8365, 0.8041], ["P", "2i", 0.2696, 0.8043, 0.3856], ["P", "2i", 0.3064, 0.3139, 0.9077], ["O", "2i", 0.1107, 0.0448, 0.3291], ["O", "2i", 0.107, 0.6483, 0.4292], ["O", "2i", 0.1421, 0.5463, 0.8286], ["O", "2i", 0.1895, 0.1334, 0.889], ["O", "2i", 0.391, 0.3114, 0.1043], ["O", "2i", 0.4267, 0.727, 0.2051], ["O", "2i", 0.4526, 0.7835, 0.5427]], "relaxed_in": "r²SCAN+U (U = 2.3 eV on Co)", "starting_structure": "a calculated one from the Alexandria database"}, "ground_state": {"method": "r²SCAN+U", "program": "dft", "energy_above_hull_meV_per_atom": 1, "magnetic_order": "antiferromagnetic"}, "notes_on_the_results": {"notes": ["Electrons: 69 mₑ along [10−1], 330 at 21° from the normal to the ac plane and 3000 at 12° from [111], with a harmonic mean of 170. Their density-of-states mass, with all bands and valleys, is 25.3 mₑ. At the edge's own wavevector, the next band of its spin lies 0.07 eV higher. Among the states within 0.1 eV of the edge, that vertical distance falls to about 0.01 eV.", "Holes: 6.80 mₑ at 6° from the normal to the ac plane, 31.8 along [101] and 89 at 16° from [10−1], with a harmonic mean of 15.8. Their density-of-states mass, with all bands and valleys, is 16.4 mₑ. At the edge's own wavevector, the next band of its spin lies 0.09 eV lower. Among the states within 0.1 eV of the edge, that vertical distance falls to zero.", "The magnetic cell is twice as large as the crystal's primitive cell. That folds the bands, so the next band can be the same one, brought from another wavevector."], "on_the_method": {"known_error": "We have no test on magnets or on bands as narrow as its electrons' and holes', whose masses depend strongly on the functional and the U, and whose real carriers often hop as small polarons."}}, "run_times": {"this_property": ["r²SCAN+U single point with band energies, 8 runs (44 atoms, 90 k-points, spin-polarised): from 36 s (bands at 2 k-points) to 3.4 min (bands at 302 k-points) on 16 vCPUs (AMD EPYC), summing to 15 min.", "BoltzTraP2, band interpolation and Boltzmann transport (44 atoms, 16 bands, 365 irreducible k-points): 11 s on 4 vCPUs (AMD EPYC).", "Together these used 4.0 vCPU-hours."]}}